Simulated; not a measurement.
{"formula": "Y12Co6Pb", "space_group": "Im-3", "property": "magnetic ground state among collinear orders", "method": {"name": "r²SCAN", "program": "dft", "known_error": "On metals of V to Ni other than oxides and halides in our tests, it told rightly whether a magnet has a net moment or is an antiferromagnet in 82 of 96, made strong magnets' net moments 14% too large on average, and gave moments to 13 of 22 that have no magnetic order. Its competing phases and elements may have used any of our builds. Put on one zero, their energies agreed within 0.13 meV per atom in nine of ten, but about one magnetic run in fifty ended in another state."}, "notes": ["The moments are spins alone, and a site's is that within a sphere whose radius is about 0.4 of its atom's shortest bond.", "The values with spin–orbit coupling rest on a further run, with no atom moved and the spins started along c. All the others leave it out.", "The polarisation is averaged over about 0.1 eV.", "Moments that are too large can reverse the polarisation's sign, as they do in iron.", "r²SCAN puts the magnetic metals Cr, Fe and Co too low in energy beside many of their compounds, so one that has been made can seem unstable, most of all where that element is among its competing phases.", "In our tests r²SCAN made most magnetic metals' net moments too large, a few by over half. A weak moment can be several times too large, and even a large one may not be real."], "caution": "Some of these results are doubtful; see the notes after them.", "structure": {"cell": {"a": 9.744}, "sites": [["Y", "24g", 0, 0.1935, 0.3032], ["Co", "12e", 0.1105, 0, 0.5], ["Pb", "2a", 0, 0, 0]], "relaxed_in": "r²SCAN", "starting_structure": "a calculated one from the Materials Cloud three-dimensional crystals database, as copied in the data set Massive Atomic Diversity"}, "values": {"magnetic_order": "ferrimagnetic", "kind_of_order_is_decided_in_this_method": true, "net_moment_μB_per_formula_unit": 0.52, "magnetisation_T": 0.013, "site_moments_μB": {"Y": -0.13, "Co": 0.96}, "spin_polarisation_at_fermi_level_percent": 3, "with_spin_orbit": {"sizes_of_spin_moments_μB": {"Co": 0.96}, "net_spin_moment_μB_per_formula_unit": 0.52}, "without_it_on_the_same_k_points": {"sizes_of_spin_moments_μB": {"Co": 0.96}, "net_spin_moment_μB_per_formula_unit": 0.52}, "list_of_orders": [{"order": "parallel spins on Co", "energy_meV_per_magnetic_atom": 0}, {"order": "spins opposed in 1/3 of the Co–Co pairs at 3.94 Å", "energy_meV_per_magnetic_atom": 12.7}, {"order": "spins opposed in all of the Co–Co pairs at 3.94 Å (0.8 μB on Co)", "energy_meV_per_magnetic_atom": 26}, {"order": "no moments", "energy_meV_per_magnetic_atom": 39}]}, "ground_state": {"method": "r²SCAN", "program": "dft", "energy_above_hull_meV_per_atom": 13}, "notes_on_the_results": {"notes": ["By their coarse meshes of k-points, the list's energies can be several meV off.", "The sites' moments are largely cancelled by an opposed spin that is spread over the other atoms and between them.", "This is the lowest state found from eight collinear starts. The list's distances and energies, per Co, are from rougher runs with fewer k-points, on the structure relaxed from parallel spins. With the two compared states relaxed and with the full k-points, the best other state whose large spins aren't parallel lies 10.8 meV per Co higher.", "It isn't a half-metal: the minority spin has a gap of 0.08 eV, but the Fermi level lies 0.08 eV below it."]}}